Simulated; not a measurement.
{"formula": "Ni3SnS4", "space_group": "C2", "property": "altermagnetism and spin splitting", "method": {"name": "r²SCAN", "program": "dft", "known_error": "Its classing of a given order agreed with a second analysis for all 137 antiferromagnets in our tests, so it is as sure as the calculated order and structure."}, "notes": ["The values leave out spin–orbit coupling."], "caution": "The crystal's structure or ground state is in some doubt; see the notes after the results.", "structure": {"cell": {"a": 11.624, "b": 5.326, "c": 5.236, "beta": 116.05}, "sites": [["Ni", "2a", 0, 0, 0], ["Ni", "4c", 0.2389, 0.0097, 0.7422], ["Sn", "2b", 0, 0.5023, 0.5], ["S", "4c", 0.135, 0.7664, 0.9124], ["S", "4c", 0.1358, 0.2397, 0.3514]], "relaxed_in": "r²SCAN", "starting_structure": "a calculated one from the Open Quantum Materials Database"}, "values": {"is_altermagnet": false, "largest_spin_moment_within_a_sphere_μB": 0.87}, "ground_state": {"method": "r²SCAN", "program": "dft", "energy_above_hull_meV_per_atom": 92, "magnetic_order": "antiferromagnetic", "kind_of_order_is_decided_in_this_method": false}, "notes_on_the_results": {"notes": ["In the calculated order, spins are parallel out to 3.58 Å, and opposed in all of the Ni1–Ni2 pairs at 3.65 Å and in none of the Ni2–Ni2 pairs at 3.72 Å. An element's sites are numbered as they come in the structure. The real crystal's pattern can be another.", "It isn't an altermagnet, since a translation takes one spin's atoms to the other's, which makes the two spins' bands the same at every k-point. None of the orders that were searched is one.", "The remaining notes are on the crystal's structure and ground state.", "The crystal's relaxation began in space group I-42m with 8 atoms in the primitive cell, and didn't keep that symmetry.", "The magnetic order is undecided, since the lowest states are too close to rank with confidence. DFT often gives a metal weak moments that the real one lacks, so this one's may not be real.", "The ground state's bands, in r²SCAN, touch or overlap only slightly, and that functional can close a real gap."]}}